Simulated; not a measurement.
{"material": "amorphous Si₅₇H₄₃ at 2.102 g/cm³", "family": "covalent amorphous films", "design": {"base": "Si", "second": "H", "second_percent": 43, "third": null, "third_percent": 0, "fourth": null, "fourth_percent": 0, "packing": 101}, "nominal_atomic_percent": {"H": 43.0, "Si": 57.0}, "method": "One cell of this glass, which learned potentials quenched from the melt and DFT then relaxed. One cell's values scatter about the glass's. Springs hindered gas molecules from forming while it was hot, and where there is Si they also hinder any O from bonding to C or H. The density is an input. So fast a quench leaves far more dangling bonds than a real film has, and the composition may really crystallise or unmix. VASP then calculated the cells in r²SCAN+rVV10 at one k-point, without spin. A cell counts as relaxed if no force is over 0.15 eV/Å. A learned potential proposes how the ions follow a strain or a field, and directions in which it slides are pinned. That can leave one cell's modulus a fifth too high. The moduli are Voigt's averages, an upper bound. Neighbours are counted within 0.4 Å of the sum of their covalent radii but not across four-membered rings, and their means are over the atoms other than hydrogen. The mean bond length averages each kind of bond's median, and leaves out bonds to hydrogen. The formation energy is from the elements' crystals and molecules, whose runs had their own cutoff and k-meshes, with no correction. The electrons' responses are plain r²SCAN's. The spectrum is of independent electrons on a finer mesh, with the empty bands raised by HSE06's shift. The index is at 633 nm, from ε∞ in a finite field, with that spectrum's dispersion. A defect's absorption can pull a cell's index below √ε∞.", "check_against_measurements": {"summary": "Against measurements on deposited films, at their measured densities, this method's mean error, and its root-mean-square error in a change, were: Young's modulus 15% high and 31% (9 cases, and 4 with no value); index 31% high and 76% (10 cases, and 7 with no value); dielectric constant κ 4% low and 23% (13 cases, and 1 with no value). Over amorphous materials of all sorts, they were 1% high and 2% for 50 bond lengths, and 1% high and 13% for 53 coordination numbers. The index did no better than predicting no change. No formation energy or thermal conductivity was compared.", "properties": {"Young's modulus": {"bar": "missed, with an error in a change of 31%, against a bar of 22% and 143% for predicting no change", "least_change_taken_as_resolved": "37%"}, "dielectric constant κ": {"bar": "missed, with an error in a change of 23%, against a bar of 15% and 40% for predicting no change", "least_change_taken_as_resolved": "27%"}, "mean bond length": {"bar": "missed, with an error in a change of 2.7% among films, against a bar of 2% and 22% for predicting no change", "least_change_taken_as_resolved": "4%"}, "mean coordination number": {"bar": "missed, with an error in a change of 13% (15% among films), against a bar of 10% and 69% for predicting no change", "least_change_taken_as_resolved": "17%"}}, "failed": {"refractive index": "an error in a change of 76%, against a bar of 3.5% and 18% for predicting no change"}}, "atoms_in_the_cell": {"H": 62, "Si": 82}, "density_g_per_cm3": 2.102, "youngs_modulus_gpa": 71.845, "mean_coordination": 3.988, "mean_bond_length_angstrom": 2.305, "formation_energy_ev_per_atom": 0.21, "pressure_gpa": 6.622, "bulk_modulus_gpa": 57.628, "shear_modulus_gpa": 27.799, "hse06_gap_between_levels_at_gamma_ev": 0.189, "failures": ["It gave no response to a field. Its gap in r²SCAN is under 0.25 eV, which is too narrow for a finite field."], "structure_from_the_learned_potential": {"cubic_cell_side_angstrom": 12.317, "positions_angstrom": {"H": [[1.138, 5.281, 9.759], [6.603, 1.509, 10.509], [11.326, 12.138, 10.048], [3.981, 9.343, 2.713], [1.563, 9.008, 9.847], [1.74, 6.653, 3.47], [10.655, 0.992, 3.512], [5.456, 0.285, 7.045], [12.143, 9.429, 12.253], [5.477, 10.871, 5.81], [4.527, 11.888, 3.059], [4.37, 0.59, 9.138], [10.561, 0.685, 1.572], [0.553, 12.004, 11.864], [1.645, 11.429, 9.952], [5.294, 3.73, 5.189], [3.09, 1.725, 3.886], [2.128, 6.996, 10.15], [0.924, 1.708, 0.663], [2.141, 3.596, 10.457], [10.729, 11.295, 0.126], [12.156, 4.059, 2.284], [9.315, 1.956, 10.455], [4.064, 11.733, 0.524], [3.397, 0.183, 5.039], [3.421, 1.57, 6.665], [10.15, 3.717, 1.989], [6.262, 1.972, 8.23], [2.029, 0.764, 8.456], [0.938, 11.512, 5.022], [6.197, 12.06, 4.882], [0.735, 7.953, 1.709], [3.521, 3.47, 8.724], [8.285, 0.375, 9.885], [0.544, 0.358, 2.866], [1.94, 11.86, 1.204], [8.136, 1.239, 7.867], [9.003, 0.51, 12.052], [0.841, 10.277, 2.584], [10.788, 5.079, 3.93], [11.515, 11.274, 3.703], [8.697, 11.709, 1.28], [0.453, 5.203, 1.048], [12.088, 7.053, 3.746], [0.327, 3.45, 11.509], [2.994, 0.137, 10.808], [5.692, 10.563, 1.823], [3.538, 3.736, 6.434], [8.897, 0.782, 3.141], [5.12, 1.818, 5.123], [3.781, 7.864, 4.688], [6.204, 10.747, 4.112], [6.56, 1.858, 0.309], [0.073, 5.779, 5.456], [1.609, 10.267, 0.245], [2.783, 11.429, 6.58], [1.835, 8.53, 4.565], [5.055, 0.938, 1.889], [0.518, 1.608, 10.456], [11.361, 9.125, 2.831], [3.585, 10.204, 4.496], [6.285, 11.842, 0.267]], "Si": [[10.151, 6.681, 1.166], [1.643, 8.445, 6.03], [1.508, 11.595, 2.581], [5.983, 9.553, 6.234], [4.169, 10.02, 10.749], [2.516, 6.531, 7.037], [11.802, 7.759, 2.48], [11.712, 8.434, 6.63], [7.271, 8.808, 12.076], [11.289, 6.437, 7.773], [4.763, 9.782, 8.222], [5.828, 7.54, 1.017], [2.028, 1.449, 7.141], [1.802, 5.632, 0.583], [7.113, 7.944, 9.958], [7.263, 11.654, 9.614], [7.873, 4.021, 3.85], [3.757, 8.333, 1.657], [2.713, 3.881, 11.792], [3.389, 11.549, 3.924], [2.55, 9.2, 12.208], [5.94, 4.185, 2.505], [10.332, 7.187, 9.724], [9.222, 8.794, 0.943], [11.427, 1.827, 4.455], [4.853, 8.029, 9.832], [3.716, 0.587, 12.017], [9.227, 11.711, 6.01], [11.551, 6.497, 11.493], [6.278, 10.796, 11.534], [5.989, 6.362, 6.485], [0.454, 0.397, 5.765], [7.823, 1.789, 3.241], [10.213, 1.2, 0.225], [8.485, 4.317, 8.738], [5.506, 1.953, 11.395], [6.638, 10.119, 2.868], [6.193, 5.333, 0.54], [2.723, 10.105, 7.236], [11.072, 2.116, 7.871], [4.942, 4.165, 11.305], [0.692, 3.291, 7.335], [3.901, 4.656, 3.447], [6.505, 3.418, 7.997], [2.811, 6.408, 2.477], [10.764, 9.885, 11.992], [1.442, 7.327, 11.419], [11.375, 4.177, 11.323], [0.444, 3.321, 3.401], [10.238, 9.47, 9.818], [6.438, 1.176, 5.009], [11.647, 10.157, 8.213], [10.133, 10.927, 4.06], [8.232, 1.423, 6.4], [8.185, 9.686, 8.907], [0.942, 5.352, 8.3], [8.289, 9.564, 6.622], [1.408, 10.266, 9.078], [8.372, 6.063, 10.171], [5.343, 12.05, 8.419], [10.076, 3.013, 9.73], [6.096, 1.976, 1.833], [6.538, 4.222, 5.819], [8.207, 6.945, 6.402], [9.591, 5.126, 6.88], [5.24, 7.812, 4.92], [11.125, 12.161, 7.263], [0.775, 4.468, 5.324], [9.818, 3.457, 0.547], [9.956, 2.918, 5.968], [2.627, 2.776, 2.951], [2.366, 2.064, 0.796], [8.67, 7.287, 4.164], [11.981, 0.599, 11.123], [8.758, 10.618, 2.271], [4.45, 6.483, 8.218], [8.434, 5.262, 0.026], [9.568, 5.455, 3.175], [10.024, 8.886, 5.099], [6.674, 7.853, 3.14], [3.042, 4.837, 5.575], [4.683, 4.354, 9.026]]}}, "structure_relaxed_by_dft": {"cubic_cell_side_angstrom": 12.317, "positions_angstrom": {"H": [[1.213, 5.257, 9.781], [6.592, 1.445, 10.566], [11.336, 12.098, 10.043], [3.974, 9.215, 2.836], [1.465, 9.125, 10.014], [1.628, 6.494, 3.495], [10.714, 1.067, 3.479], [5.49, 0.321, 7.036], [12.086, 9.317, 12.141], [5.469, 10.925, 5.642], [4.556, 11.884, 3.049], [4.325, 0.586, 9.113], [10.605, 0.646, 1.555], [0.591, 11.987, 11.864], [1.597, 11.592, 9.865], [5.331, 3.51, 5.241], [2.935, 1.698, 4.033], [2.15, 7.045, 10.129], [0.873, 1.736, 0.737], [2.134, 3.482, 10.515], [10.792, 11.267, 0.134], [12.18, 4.162, 2.277], [9.355, 1.916, 10.436], [3.994, 11.701, 0.566], [3.451, 0.145, 5.066], [3.468, 1.594, 6.63], [10.125, 3.666, 1.974], [6.266, 1.978, 8.348], [2.045, 0.774, 8.426], [0.924, 11.532, 4.997], [6.554, 11.983, 4.658], [0.813, 7.993, 1.771], [3.497, 3.469, 8.795], [8.259, 0.355, 9.877], [0.617, 0.45, 2.931], [1.853, 11.808, 1.217], [8.119, 1.322, 7.845], [9.029, 0.45, 12.022], [0.801, 10.328, 2.782], [10.842, 5.155, 4.072], [11.457, 11.358, 3.576], [8.626, 11.695, 1.262], [0.424, 5.184, 0.959], [12.005, 7.34, 3.812], [0.319, 3.44, 11.458], [2.917, 0.285, 10.818], [5.626, 10.391, 1.701], [3.616, 3.761, 6.533], [8.995, 0.865, 3.054], [5.127, 1.593, 4.855], [3.797, 7.81, 4.736], [6.054, 10.63, 4.0], [6.647, 1.859, 0.344], [0.164, 5.843, 5.489], [1.478, 10.103, 0.479], [2.631, 11.417, 6.592], [1.858, 8.489, 4.54], [5.098, 0.924, 1.898], [0.512, 1.596, 10.427], [11.34, 9.286, 2.607], [3.571, 10.173, 4.463], [6.275, 11.826, 0.265]], "Si": [[10.156, 6.671, 1.17], [1.627, 8.433, 6.007], [1.506, 11.621, 2.635], [6.013, 9.616, 6.079], [4.014, 10.067, 10.848], [2.509, 6.534, 7.053], [11.803, 7.884, 2.442], [11.7, 8.446, 6.62], [7.219, 8.798, 12.048], [11.285, 6.449, 7.789], [4.845, 9.803, 8.03], [5.797, 7.494, 1.007], [2.07, 1.47, 7.115], [1.799, 5.599, 0.564], [7.096, 7.962, 9.914], [7.217, 11.642, 9.618], [7.903, 4.089, 3.884], [3.721, 8.227, 1.764], [2.717, 3.825, 11.838], [3.42, 11.541, 3.921], [2.514, 9.152, 0.046], [5.96, 4.199, 2.524], [10.321, 7.232, 9.731], [9.184, 8.772, 0.904], [11.459, 1.893, 4.446], [4.849, 8.232, 9.721], [3.67, 0.574, 12.064], [9.265, 11.794, 5.98], [11.547, 6.522, 11.495], [6.196, 10.784, 11.525], [5.946, 6.328, 6.55], [0.485, 0.44, 5.728], [7.931, 1.871, 3.198], [10.229, 1.165, 0.21], [8.488, 4.328, 8.743], [5.516, 1.904, 11.473], [6.58, 10.039, 2.78], [6.215, 5.297, 0.533], [2.725, 10.075, 7.221], [11.098, 2.128, 7.885], [4.944, 4.123, 11.338], [0.714, 3.304, 7.336], [3.918, 4.608, 3.489], [6.493, 3.416, 8.058], [2.739, 6.296, 2.527], [10.726, 9.873, 11.952], [1.468, 7.313, 11.422], [11.377, 4.191, 11.314], [0.448, 3.416, 3.402], [10.226, 9.528, 9.761], [6.522, 1.107, 4.889], [11.713, 10.195, 8.198], [10.119, 10.945, 4.015], [8.225, 1.48, 6.372], [8.163, 9.701, 8.841], [0.943, 5.352, 8.333], [8.296, 9.694, 6.552], [1.486, 10.314, 9.129], [8.358, 6.085, 10.171], [5.32, 12.056, 8.398], [10.076, 3.018, 9.734], [6.132, 1.978, 1.861], [6.515, 4.167, 5.846], [8.182, 6.886, 6.4], [9.62, 5.114, 6.876], [5.263, 7.766, 4.933], [11.168, 12.193, 7.238], [0.835, 4.515, 5.343], [9.823, 3.414, 0.521], [9.986, 2.933, 5.984], [2.615, 2.746, 3.031], [2.329, 2.034, 0.875], [8.677, 7.279, 4.182], [12.003, 0.567, 11.111], [8.708, 10.594, 2.246], [4.409, 6.528, 8.302], [8.454, 5.23, 0.012], [9.665, 5.485, 3.227], [9.997, 8.926, 5.106], [6.669, 7.775, 3.13], [3.117, 4.828, 5.632], [4.659, 4.37, 9.067]]}}, "run_times": ["melt and quenches on learned NEPs in LAMMPS, and an anneal on PET-MAD-S 1.6, 6 runs (144 to 145 atoms): 9,229 to 12,165 s each on 4 vCPUs (AMD EPYC).", "r²SCAN+rVV10 relaxation in VASP, 6 runs (144 to 145 atoms): 394 to 1,805 s each on 16 vCPUs (AMD EPYC).", "r²SCAN response to a field in VASP, 2 runs (144 atoms): 1,354 to 1,661 s each on 16 vCPUs (AMD EPYC).", "r²SCAN+rVV10 force constants in VASP, 2 runs (144 atoms): 1,376 to 1,746 s each on 16 vCPUs (AMD EPYC).", "r²SCAN+rVV10 elastic constants in VASP, 6 runs (144 to 145 atoms): 776 to 1,287 s each on 16 vCPUs (AMD EPYC).", "HSE06 levels in VASP, 4 runs (144 atoms): 73 to 344 s each on 16 vCPUs (AMD EPYC).", "r²SCAN optical spectrum in VASP, 4 runs (144 atoms): 331 to 385 s each on 16 vCPUs (AMD EPYC).", "r²SCAN response to a field in VASP, with no result, 2 runs: 33 to 142 s each on 16 vCPUs (AMD EPYC)."]}